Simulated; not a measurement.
{"formula": "Sb3AsSe6", "space_group": "P2_1/m", "property": "surface energy and band edges", "of": {"face": "(0 0 1)", "terminations": ["Se, with Sb at 0.90 Å and Se at 1.55 Å beneath it as cut", "Se, with Sb at 0.88 Å and Se at 1.13 Å beneath it as cut"]}, "method": {"name": "r²SCAN+rVV10 on a slab, with HSE06 for the band edges that are marked so", "program": "dft", "known_error": "In our tests on ten faces, ionisation energies were on average 0.4 eV off in HSE06 and 0.8 in r²SCAN, and up to 1.1 and 1.7 too low (MgO), and seven faces' affinities 0.3 and 0.4 eV off on average, and up to 0.9 and 1.2; the surface energy is untested."}, "notes": ["Layers, chains or molecules can stay where the learned potential left them, with forces under the limit, so the outer atoms' moves are unsure.", "The cut breaks 2.1 Sb–Se (3.19 Å) bonds per nm², besides 4.3 Sb–Se (3.34 Å) contacts, for the two new faces together.", "The slab's two sides differ, so its energy and stress are their means, and any pair of numbers is in the order of the terminations.", "The slab is bare and stoichiometric. A learned potential (PET-OMat) chose its cut and starting positions, from which r²SCAN+rVV10 relaxed it, with its middle held. A reconstruction may have been missed.", "The values leave out spin–orbit coupling."], "caution": "The crystal's structure or ground state is in some doubt; see the notes after the results.", "structure": {"cell": {"a": 11.885, "b": 3.915, "c": 12.497, "beta": 106.19}, "sites": [["Sb", "2e", 0.0604, 0.25, 0.3418], ["Sb", "2e", 0.4304, 0.25, 0.8607], ["Sb", "2e", 0.645, 0.25, 0.5652], ["As", "2e", 0.8254, 0.25, 0.0534], ["Se", "2e", 0.0347, 0.25, 0.8815], ["Se", "2e", 0.2438, 0.25, 0.2669], ["Se", "2e", 0.3849, 0.25, 0.0552], ["Se", "2e", 0.4249, 0.25, 0.604], ["Se", "2e", 0.7478, 0.25, 0.2128], ["Se", "2e", 0.8666, 0.25, 0.5075]], "relaxed_in": "r²SCAN+rVV10", "starting_structure": "a calculated one from the Alexandria database", "slab": {"atoms": 40, "thickness_A": 24.0, "surface_cell": {"a": 3.92, "b": 11.89, "gamma": 90.0}}}, "values": {"mean_surface_energy_J_per_m2": 0.22, "ionisation_energy_eV": [4.83, 4.75], "electron_affinity_eV": [4.7, 4.61], "ionisation_energy_hse06_eV": [4.98, 4.85], "electron_affinity_hse06_eV": [4.58, 4.46], "mean_tensile_surface_stress_averaged_over_directions_N_per_m": 0.2, "outer_atoms_move_out_from_slab_middle_A": [{"Se": -0.04}, {"Se": -0.01}]}, "ground_state": {"method": "r²SCAN+rVV10", "program": "dft", "energy_above_hull_meV_per_atom": 44, "magnetic_order": "none"}, "notes_on_the_results": {"notes": ["The remaining notes are on the crystal's structure and ground state.", "The ground state's band edges weren't searched for again with spin–orbit coupling, so its gap with that may be too wide.", "In r²SCAN+rVV10, a gap as narrow as this crystal's is often half the real one, or less."]}, "run_times": {"this_property": ["The learned potential PET-OMat, first guess at the structure, which DFT may not use (20 atoms): 14 s on 4 vCPUs (AMD EPYC).", "The learned potential PET-OMat, screening and relaxations of candidate slabs, 3 runs (at most 128 atoms): from 56 s (1 face) to 8.7 min (13 faces) on 16 vCPUs (AMD EPYC), summing to 11 min.", "r²SCAN+rVV10 relaxation in a fixed cell, 8 runs (cell with vacuum): from 27 s (20 atoms, 12 k-points, 6 steps) to 5.4 min (60 atoms, 12 k-points, 14 steps) on 16 vCPUs (AMD EPYC), summing to 14 min.", "r²SCAN+rVV10 single point, 16 runs: from 13 s (20 atoms, 72 k-points) to 1.7 min (60 atoms, 16 k-points, cell with vacuum) on 16 vCPUs (AMD EPYC), summing to 12 min.", "r²SCAN+rVV10 single point (20 atoms, 10 k-points, cell with vacuum): 33 s on 4 vCPUs (AMD EPYC).", "r²SCAN+rVV10 single point with band energies, 6 runs: from 9 s (20 atoms, 36 k-points, bands at 1 k-point) to 3.4 min (60 atoms, 16 k-points, bands at 21 k-points, cell with vacuum) on 16 vCPUs (AMD EPYC), summing to 9.1 min.", "HSE06 single point with band energies (20 atoms, 36 k-points, bands at 2 k-points): 53 s on 32 vCPUs (AMD EPYC).", "HSE06 single point with band energies, 2 runs (20 atoms, 36 k-points): 63 s (bands at 10 k-points) and 71 s (bands at 9 k-points) on 32 vCPUs (AMD EPYC).", "HSE06 single point, 4 runs (cell with vacuum): from 68 s (20 atoms, 10 k-points) to 3.6 min (40 atoms, 10 k-points) on 16 vCPUs (AMD EPYC), summing to 12 min.", "Together these used 17 vCPU-hours.", "These runs were for 4 cuts of its faces together."]}}